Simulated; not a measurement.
{"series": "Knocking O, kicked with any ligands of its own, off monoclinic ZrO₂, along the normal", "what_changes": "the face and its ending, and with them the slab", "about": "These values are gathered from the members' own records, and the series may have further members that aren't given here. A pair of members is compared in the methods that have both. The methods disagree on it if two put it in opposite orders, each by more than any stated margin, and it's otherwise too close to tell if one is within that margin. Signs are counted likewise. A percentage is null where the mean size is within the margin. Agreement between methods doesn't show that they're right.", "quantities": [{"quantity": "the least kick that takes it off, in eV", "methods_and_checks": ["Molecular dynamics in r²SCAN in VASP, on few k-points, with each threshold found to within 3%. Where surfaces are compared, each has one site, chosen for its few bonds to the host, and beside a foreign atom if any is. It needn't be the easiest site. A group's atoms all get the same velocity, and the threshold for a recoil of just one of them could be quite different. A sample was searched again in other functionals. Three thresholds in r²SCAN were checked against electron-beam damage. A threshold's largest part is the energy to free an atom, which was checked by 24 elements' cohesive energies, without zero-point or spin–orbit terms. In r²SCAN those are a mean of 0.36 eV (6%) off, and the differences between elements 0.51 eV (25%), of which 94% have the right sign. The three thresholds meet the marks that were set beforehand, and those differences miss theirs, of 20%. Neither check has a surface of this sort, so it's unchecked."], "members": [{"member": "a rearranged form of bare monoclinic ZrO₂(001): O from atom 57, with 2 bonds to Zr", "r²SCAN": 9.99}, {"member": "bare monoclinic ZrO₂(-111): O from atom 105, with 2 bonds to Zr", "note": "Its own record lists doubts.", "r²SCAN": 10.3}, {"member": "fluorinated monoclinic ZrO₂(-111), with 18.0 F per nm²: O from atom 108, with 3 bonds to Zr", "r²SCAN": 10.8}, {"member": "fluorinated monoclinic ZrO₂(001), with 7.5 bridging F per nm²: O from atom 96, with 2 bonds to Zr", "r²SCAN": 10.1}, {"member": "hydroxylated monoclinic ZrO₂(-111), with 2.3 terminal OH, 2.3 bridging OH and 2.3 H₂O per nm²: H₂O from atom 134, with 1 bond to Zr", "note": "Its own record lists doubts.", "r²SCAN": 1.44}, {"member": "hydroxylated monoclinic ZrO₂(-111), with 4.5 bridging OH per nm²: OH from atom 117, with 2 bonds to Zr", "note": "Its own record lists doubts.", "r²SCAN": 6.41}, {"member": "hydroxylated monoclinic ZrO₂(001), with 7.5 bridging OH per nm²: OH from atom 112, with 2 bonds to Zr", "r²SCAN": 7.15}]}, {"quantity": "the frozen removal energy, in eV", "methods_and_checks": ["In VASP, on few k-points. The energy to take the kicked atoms far away with every atom frozen, theirs and the slab's, as single points on the r²SCAN structure. The slab and the free atoms are each neutral, and each the lowest that a few starting spins led to. The other methods start from r²SCAN's electronic states, and only rVV10 has long-range dispersion. Nothing relaxes, so it's more than a desorption energy. It can't be measured."], "members": [{"member": "a rearranged form of bare monoclinic ZrO₂(001): O from atom 57, with 2 bonds to Zr", "r²SCAN": 9.36, "r²SCAN+rVV10": 9.42, "PBEsol": 9.79, "RPBE": 8.91, "HSE06": 9.13}, {"member": "bare monoclinic ZrO₂(-111): O from atom 105, with 2 bonds to Zr", "note": "Its own record lists doubts.", "r²SCAN": 9.42, "r²SCAN+rVV10": 9.51, "PBEsol": 9.85, "RPBE": 8.94, "HSE06": 9.18}, {"member": "fluorinated monoclinic ZrO₂(-111), with 18.0 F per nm²: O from atom 108, with 3 bonds to Zr", "r²SCAN": 9.5, "r²SCAN+rVV10": 9.62, "PBEsol": 9.85, "RPBE": 8.74, "HSE06": 9.22}, {"member": "fluorinated monoclinic ZrO₂(001), with 7.5 bridging F per nm²: O from atom 96, with 2 bonds to Zr", "r²SCAN": 9.35, "r²SCAN+rVV10": 9.43, "PBEsol": 9.79, "RPBE": 8.84, "HSE06": 9.09}, {"member": "hydroxylated monoclinic ZrO₂(-111), with 2.3 terminal OH, 2.3 bridging OH and 2.3 H₂O per nm²: H₂O from atom 134, with 1 bond to Zr", "note": "Its own record lists doubts.", "r²SCAN": 1.56, "r²SCAN+rVV10": 1.71, "PBEsol": 1.56, "RPBE": 0.96, "HSE06": 1.42}, {"member": "hydroxylated monoclinic ZrO₂(-111), with 4.5 bridging OH per nm²: OH from atom 117, with 2 bonds to Zr", "note": "Its own record lists doubts.", "r²SCAN": 5.62, "r²SCAN+rVV10": 5.74, "PBEsol": 5.89, "RPBE": 5.1, "HSE06": 5.5}, {"member": "hydroxylated monoclinic ZrO₂(001), with 7.5 bridging OH per nm²: OH from atom 112, with 2 bonds to Zr", "r²SCAN": 5.81, "r²SCAN+rVV10": 5.93, "PBEsol": 6.1, "RPBE": 5.2, "HSE06": 5.68}], "agreement": {"margin": 0.1, "all methods": {"on_each_member's_sign": {"agree": 7, "disagree": 0}, "on_each_pair's_order": {"agree": 14, "disagree": 2, "too_close_to_tell": 5}}, "r²SCAN+rVV10 against r²SCAN": {"on_each_member's_sign": {"agree": 7, "disagree": 0}, "on_each_pair's_order": {"agree": 17, "disagree": 0, "too_close_to_tell": 4}, "mean_difference": 0.106, "mean_absolute_difference_as_percent_of_the_mean_size": 1.5, "mean_absolute_difference_in_changes_between_members_as_percent_of_their_mean_size": 1.1}, "PBEsol against r²SCAN": {"on_each_member's_sign": {"agree": 7, "disagree": 0}, "on_each_pair's_order": {"agree": 15, "disagree": 0, "too_close_to_tell": 6}, "mean_difference": 0.316, "mean_absolute_difference_as_percent_of_the_mean_size": 4.4, "mean_absolute_difference_in_changes_between_members_as_percent_of_their_mean_size": 5.1}, "RPBE against r²SCAN": {"on_each_member's_sign": {"agree": 7, "disagree": 0}, "on_each_pair's_order": {"agree": 14, "disagree": 1, "too_close_to_tell": 6}, "mean_difference": -0.561, "mean_absolute_difference_as_percent_of_the_mean_size": 7.8, "mean_absolute_difference_in_changes_between_members_as_percent_of_their_mean_size": 3.7}, "HSE06 against r²SCAN": {"on_each_member's_sign": {"agree": 7, "disagree": 0}, "on_each_pair's_order": {"agree": 16, "disagree": 0, "too_close_to_tell": 5}, "mean_difference": -0.2, "mean_absolute_difference_as_percent_of_the_mean_size": 2.8, "mean_absolute_difference_in_changes_between_members_as_percent_of_their_mean_size": 2.4}}}]}